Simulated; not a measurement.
{"material": "amorphous SiO₂/largely crystalline HfO₂ with an oxide layer of Bi, at 10.9×10¹⁴ cations/cm²", "family": "thinner and thicker dipole layers between amorphous silica and largely crystalline hafnia", "design": {"dopant": "Bi", "codopant": null, "share": 50, "cations": 12}, "added_cations_1e14_per_cm2": {"Bi": 10.88}, "method": "Learned potentials made this structure. NEP89 quenched the two films, and PET-MAD relaxed them, and then, with every mass set to 25 u, melted the middle of the stack at 5000 K, held it at 3200 K for 4.5 ps, cooled it to 1400 K in 9 ps and then to 100 K, and relaxed it. r²SCAN at 500 eV (PAW, Γ point, dipole correction) then relaxed it for up to 12 steps, towards 0.12 eV/Å. Atoms tagged 0 stayed where the potentials put them, and those tagged 2 moved as one body. The undoped stacks' and crystalline oxides' values were calculated beforehand in the DFT code, with the same PAW files. A threshold shift is the vacuum step of a blank, which is the same stack with a layer of HfO₂, less this stack's. The blank's layer has as many cations as this one. What HSE06 adds to the blank is taken from a blank with eight. No cell was tested for whether bonds still join the silica to the hafnia.", "check_against_measurements": "At this dose the method failed its check. With La, Al and Y, mean shifts from the blank were 0.37 V off, where predicting no shift gives 0.29, though the three came out in the measured order. From the stack with no layer, which wasn't the check's zero, they were 0.20 V off. The measured values were interpolated or scaled from other doses, and the other elements and quantities are unchecked at this one. No measured shift was compared for Bi.", "limits": "There is no silicon channel, gate metal or fixed charge, and the layer was put at the interface by hand. The potentials have no explicit long-range electrostatics. PET-MAD's energies favour large dipoles more than r²SCAN's do, so it probably exaggerates differences between layers. The slab's free faces can set its gap. The melt's height is fixed by an assumed volume for each oxide, which the added thickness mostly repeats.", "note": "This is one small glass. Its step scatters from glass to glass by 0.6 to 1.2 V, depending on the layer, so only the mean of many is a prediction. A state's shares are as the DFT code divides it among the atoms, and another division would give other shares.", "zero_of_the_shifts": "The blank only adds HfO₂ to HfO₂, which should shift nothing, yet its vacuum step lies 0.41 ± 0.05 V from that of the stack with no layer, for an unknown cause. So the zero of these shifts is unsure by about that much, and those from the blank were mostly more negative than the measured ones.", "threshold_shift_of_all_cells_V": {"mean": -0.987, "standard_error": 0.062, "cells": 127, "mean_from_the_stack_with_no_layer": -0.577}, "r2SCAN": {"vacuum_step_hafnia_less_silica_eV": -0.921, "slab_gap_eV": 2.836, "highest_filled_state_shares": {"Si": 0.0, "O": 0.76, "Hf": 0.04, "Bi": 0.2}, "lowest_empty_state_shares": {"Si": 0.02, "O": 0.44, "Hf": 0.02, "Bi": 0.52}, "threshold_shift_V": -0.992, "largest_force_left_eV_per_angstrom": 0.378, "dopants": {"Bi": {"effective_coordination_number": 3.71, "oxygen_bond_angstrom": 2.194, "share_of_its_oxygens_on_Si": 0.34, "share_of_its_oxygens_on_Hf": 0.57}}, "Si_O_Si_bridges": 42, "oxygens_on_one_Si": 12, "O_O_bonds": 0}, "structure_from_the_learned_potentials": {"cell_angstrom": [10.5, 10.5, 31.0], "elements": "Si O Si O O O O O O Si O O O O Si Si O Si O Si O O O O Si O Si Si O O Si O O Si Si Si O O O Si O Si O O O Si Si Si Si O O O O O O O O O O O Si Si O O Si O O Si O O O O O O O Hf Hf O O Hf O O O Hf O O Hf O Hf O O Hf O Hf O O Hf Hf O O Hf O O Hf O O O O Hf Hf Hf O O O O O Hf O Hf O O O O O O O O Hf Hf O O O Hf Hf Hf O O O O O O Hf Hf O Bi O O Bi O O O Bi Bi Bi O O Bi O O Bi Bi Bi O O Bi O O O Bi O O O Bi O", "tags": "000101000011010100011110011110011111011001010010000110010001110111100011112121111121212121212111112212112121222211122122222112111221221212221222111111111111111111111111111111", "positions_angstrom": [[9.522, 5.212, 6.326], [1.116, 10.161, 7.537], [8.882, 2.516, 6.32], [2.347, 9.082, 11.637], [2.77, 6.05, 5.494], [8.538, 3.132, 17.662], [8.828, 3.955, 5.543], [6.67, 3.954, 8.892], [2.35, 8.626, 5.612], [1.227, 9.735, 5.947], [0.321, 7.522, 12.403], [8.22, 2.775, 12.591], [7.623, 1.512, 6.053], [4.559, 8.271, 9.961], [9.323, 7.994, 6.266], [3.3, 4.451, 9.056], [2.025, 3.406, 5.232], [4.542, 7.228, 8.777], [2.175, 1.933, 7.282], [2.975, 0.042, 11.201], [8.428, 1.09, 10.562], [0.65, 1.947, 9.326], [2.584, 1.15, 12.288], [5.944, 7.46, 7.958], [6.15, 8.318, 6.578], [4.624, 10.381, 11.284], [9.245, 7.592, 12.028], [10.111, 7.992, 9.371], [2.639, 0.343, 9.601], [8.635, 5.38, 7.694], [1.447, 2.0, 5.825], [6.94, 9.479, 10.168], [6.17, 2.277, 10.876], [8.011, 9.982, 13.591], [8.705, 4.218, 16.445], [0.438, 3.388, 10.092], [1.71, 0.561, 5.104], [4.211, 3.155, 9.441], [5.851, 8.158, 12.185], [3.375, 7.465, 6.062], [9.518, 6.581, 5.484], [7.431, 1.682, 11.714], [7.717, 8.217, 6.158], [4.212, 5.754, 9.416], [3.365, 7.484, 7.688], [2.111, 4.739, 6.208], [1.662, 7.627, 11.439], [8.258, 4.146, 8.669], [6.875, 0.624, 7.219], [3.033, 4.495, 7.503], [9.944, 7.774, 7.772], [6.994, 0.468, 12.739], [8.387, 6.56, 12.944], [5.924, 9.937, 6.671], [8.842, 2.826, 7.918], [9.734, 9.534, 9.732], [4.935, 7.755, 5.607], [0.576, 4.932, 6.706], [10.242, 9.147, 5.578], [1.101, 7.606, 9.879], [8.287, 10.25, 9.663], [5.753, 2.673, 9.353], [5.98, 1.523, 8.211], [9.089, 7.229, 10.433], [5.55, 9.106, 10.924], [9.46, 4.113, 9.845], [8.759, 9.094, 12.436], [1.67, 0.915, 8.435], [10.326, 1.927, 5.948], [8.086, 10.448, 8.064], [1.829, 4.301, 9.763], [2.572, 6.377, 11.856], [2.691, 0.484, 15.99], [3.435, 6.65, 19.999], [1.428, 4.65, 25.891], [2.963, 4.28, 15.923], [8.434, 6.095, 24.361], [8.415, 8.915, 21.848], [10.149, 3.831, 20.14], [1.341, 10.404, 20.586], [4.863, 8.881, 21.999], [1.476, 1.144, 22.221], [6.677, 2.259, 23.885], [10.181, 2.558, 21.744], [1.422, 2.206, 25.828], [0.422, 8.373, 16.763], [3.177, 3.502, 25.468], [6.41, 6.664, 20.166], [6.678, 3.509, 25.472], [1.468, 3.621, 21.911], [4.932, 9.901, 25.888], [3.127, 7.758, 21.76], [10.175, 7.502, 23.87], [3.23, 2.598, 21.704], [1.488, 6.382, 22.13], [7.173, 4.646, 16.044], [3.009, 1.117, 17.823], [4.782, 10.335, 20.541], [6.682, 10.229, 24.074], [8.434, 9.907, 25.886], [6.663, 7.867, 21.736], [3.182, 4.973, 24.076], [3.096, 9.218, 20.187], [4.887, 5.27, 20.508], [10.178, 10.228, 24.064], [3.37, 3.95, 20.202], [3.176, 2.252, 23.88], [1.709, 4.802, 14.356], [4.932, 0.844, 24.366], [10.181, 8.756, 25.454], [1.429, 0.84, 24.353], [10.17, 2.256, 23.874], [1.395, 0.086, 18.411], [7.239, 8.907, 14.585], [8.374, 6.404, 22.176], [8.43, 2.214, 25.837], [4.932, 6.092, 24.364], [5.604, 0.79, 15.961], [3.183, 8.754, 25.458], [6.692, 7.507, 23.879], [3.185, 7.5, 23.875], [3.183, 10.225, 24.067], [4.926, 4.653, 25.896], [1.412, 8.915, 22.03], [3.09, 1.276, 20.144], [1.431, 7.459, 25.823], [6.98, 1.7, 19.956], [6.791, 2.428, 21.845], [8.52, 10.376, 20.335], [8.441, 7.463, 25.836], [6.68, 4.98, 24.082], [4.951, 1.132, 22.122], [8.429, 0.848, 24.359], [1.43, 6.087, 24.357], [10.152, 7.798, 21.737], [4.924, 2.21, 25.841], [8.346, 3.647, 21.902], [4.936, 7.46, 25.834], [8.431, 4.657, 25.892], [10.18, 4.974, 24.072], [6.59, 9.484, 20.228], [6.686, 8.757, 25.464], [10.177, 3.503, 25.464], [1.432, 9.901, 25.878], [6.548, 7.074, 13.733], [1.917, 5.986, 16.813], [5.864, 4.451, 18.75], [1.408, 5.075, 20.234], [9.039, 0.391, 14.442], [10.222, 9.205, 20.18], [2.763, 3.006, 17.421], [8.487, 5.199, 20.263], [6.038, 9.622, 17.095], [3.96, 0.908, 14.33], [4.56, 5.325, 16.157], [3.649, 2.95, 14.555], [6.1, 6.007, 17.278], [8.38, 1.058, 22.19], [9.461, 5.576, 16.96], [6.567, 2.47, 17.976], [9.972, 2.309, 13.633], [2.501, 4.297, 12.463], [10.1, 6.579, 20.158], [8.499, 10.298, 18.224], [0.268, 6.536, 15.588], [4.829, 6.347, 22.25], [4.345, 8.19, 17.061], [5.224, 3.683, 21.773], [10.204, 10.372, 16.976], [0.586, 3.438, 11.74], [4.8, 0.285, 18.469], [10.178, 1.183, 20.316], [2.511, 7.822, 18.014], [9.536, 3.634, 15.193]]}, "structure_after_r2SCAN": {"cell_angstrom": [10.5, 10.5, 31.0], "elements": "Si O Si O O O O O O Si O O O O Si Si O Si O Si O O O O Si O Si Si O O Si O O Si Si Si O O O Si O Si O O O Si Si Si Si O O O O O O O O O O O Si Si O O Si O O Si O O O O O O O Hf Hf O O Hf O O O Hf O O Hf O Hf O O Hf O Hf O O Hf Hf O O Hf O O Hf O O O O Hf Hf Hf O O O O O Hf O Hf O O O O O O O O Hf Hf O O O Hf Hf Hf O O O O O O Hf Hf O Bi O O Bi O O O Bi Bi Bi O O Bi O O Bi Bi Bi O O Bi O O O Bi O O O Bi O", "tags": "000101000011010100011110011110011111011001010010000110010001110111100011112121111121212121212111112212112121222211122122222112111221221212221222111111111111111111111111111111", "positions_angstrom": [[9.522, 5.212, 6.326], [1.116, 10.161, 7.537], [8.882, 2.516, 6.32], [2.25, 9.215, 11.653], [2.77, 6.05, 5.494], [8.188, 3.367, 17.243], [8.828, 3.955, 5.543], [6.67, 3.954, 8.892], [2.35, 8.626, 5.612], [1.227, 9.735, 5.947], [0.313, 7.551, 12.349], [8.126, 2.738, 12.554], [7.623, 1.512, 6.053], [4.488, 8.341, 9.893], [9.323, 7.994, 6.266], [3.285, 4.457, 9.056], [2.025, 3.406, 5.232], [4.542, 7.228, 8.777], [2.175, 1.933, 7.282], [2.994, 0.091, 11.185], [8.41, 1.08, 10.542], [0.636, 1.934, 9.311], [2.677, 1.28, 12.229], [5.944, 7.46, 7.958], [6.15, 8.318, 6.578], [4.616, 10.344, 11.332], [9.229, 7.521, 11.978], [10.112, 7.99, 9.362], [2.672, 0.385, 9.59], [8.635, 5.38, 7.694], [1.447, 2.0, 5.825], [6.886, 9.51, 10.105], [6.116, 2.24, 10.857], [7.894, 9.845, 13.508], [8.644, 4.435, 16.088], [0.416, 3.374, 10.077], [1.71, 0.561, 5.104], [4.199, 3.162, 9.422], [5.902, 8.041, 12.039], [3.375, 7.465, 6.062], [9.518, 6.581, 5.484], [7.378, 1.624, 11.678], [7.717, 8.217, 6.158], [4.204, 5.758, 9.425], [3.365, 7.484, 7.688], [2.111, 4.739, 6.208], [1.657, 7.726, 11.412], [8.258, 4.146, 8.669], [6.875, 0.624, 7.219], [3.033, 4.495, 7.503], [9.944, 7.774, 7.772], [6.927, 0.39, 12.66], [8.442, 6.459, 12.896], [5.924, 9.937, 6.671], [8.842, 2.826, 7.918], [9.707, 9.516, 9.746], [4.935, 7.755, 5.607], [0.576, 4.932, 6.706], [10.242, 9.147, 5.578], [1.121, 7.669, 9.849], [8.266, 10.234, 9.656], [5.738, 2.677, 9.337], [5.98, 1.523, 8.211], [9.106, 7.167, 10.378], [5.531, 9.074, 10.894], [9.448, 4.111, 9.84], [8.678, 9.008, 12.352], [1.67, 0.915, 8.435], [10.326, 1.927, 5.948], [8.086, 10.448, 8.064], [1.798, 4.302, 9.74], [2.644, 6.537, 11.808], [2.913, 0.839, 15.551], [3.211, 7.065, 19.511], [1.214, 5.042, 25.396], [3.049, 4.764, 15.655], [8.22, 6.487, 23.866], [8.23, 9.3, 21.408], [9.932, 4.193, 19.633], [1.152, 10.796, 20.085], [4.684, 9.298, 21.53], [1.284, 1.548, 21.707], [6.463, 2.651, 23.39], [9.964, 2.949, 21.24], [1.208, 2.598, 25.334], [0.009, 8.638, 16.438], [2.963, 3.894, 24.973], [6.218, 7.037, 19.701], [6.464, 3.901, 24.977], [1.231, 4.024, 21.418], [4.718, 10.293, 25.393], [2.932, 8.177, 21.303], [9.961, 7.894, 23.375], [3.002, 2.993, 21.23], [1.279, 6.784, 21.625], [7.302, 5.174, 15.529], [2.912, 1.465, 17.42], [4.653, 10.742, 20.073], [6.468, 10.621, 23.58], [8.22, 10.299, 25.391], [6.468, 8.241, 21.262], [2.968, 5.365, 23.581], [2.939, 9.621, 19.728], [4.659, 5.646, 20.028], [9.964, 10.62, 23.569], [3.127, 4.364, 19.756], [2.962, 2.644, 23.385], [1.657, 5.039, 14.182], [4.718, 1.236, 23.871], [9.968, 9.148, 24.959], [1.215, 1.232, 23.858], [9.956, 2.648, 23.379], [1.29, 0.464, 17.949], [7.089, 8.774, 14.47], [8.173, 6.782, 21.677], [8.216, 2.606, 25.342], [4.718, 6.484, 23.87], [6.04, 1.25, 15.736], [2.969, 9.146, 24.963], [6.478, 7.899, 23.384], [2.971, 7.892, 23.38], [2.97, 10.617, 23.572], [4.712, 5.045, 25.401], [1.217, 9.321, 21.54], [2.968, 1.673, 19.666], [1.217, 7.851, 25.328], [6.605, 1.952, 19.491], [6.555, 2.807, 21.35], [8.322, 10.736, 19.919], [8.227, 7.855, 25.341], [6.467, 5.372, 23.587], [4.746, 1.528, 21.671], [8.215, 1.24, 23.864], [1.217, 6.479, 23.862], [9.967, 8.173, 21.247], [4.71, 2.602, 25.347], [8.114, 4.025, 21.367], [4.723, 7.852, 25.339], [8.217, 5.049, 25.398], [9.966, 5.366, 23.577], [6.423, 9.795, 19.738], [6.473, 9.149, 24.969], [9.963, 3.895, 24.969], [1.218, 10.293, 25.384], [6.5, 6.808, 13.6], [1.951, 6.359, 16.546], [5.55, 4.948, 18.279], [1.162, 5.463, 19.702], [8.913, 0.261, 14.365], [10.027, 9.591, 19.696], [2.876, 3.373, 17.025], [8.271, 5.582, 19.752], [6.226, 9.968, 16.807], [4.188, 1.376, 13.973], [4.68, 5.814, 15.64], [3.758, 3.42, 14.207], [6.109, 6.517, 16.987], [8.161, 1.448, 21.694], [9.584, 5.599, 16.763], [6.188, 2.823, 17.47], [9.931, 2.306, 13.484], [2.497, 4.442, 12.37], [9.872, 6.968, 19.665], [8.226, 10.589, 17.788], [0.175, 6.77, 15.379], [4.614, 6.759, 21.756], [4.532, 8.226, 17.019], [5.022, 4.083, 21.284], [10.001, 10.632, 16.563], [0.542, 3.401, 11.716], [4.654, 0.54, 17.968], [9.966, 1.559, 19.816], [2.59, 8.226, 17.669], [9.52, 3.708, 14.934]]}, "run_times": ["melt and quench of 2 cells with the learned potential PET-MAD, 64 runs (174 atoms): 2,103 to 5,799 s each on 4 vCPUs (AMD EPYC, Intel Xeon).", "r²SCAN relaxation, 127 runs (174 atoms): 125 to 728 s each on 16 vCPUs (AMD EPYC, Intel Xeon).", "HSE06 single point, 4 runs (174 atoms): 515 to 901 s each on 16 vCPUs (AMD EPYC)."]}